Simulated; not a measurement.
{"formula": "YSc3Te6", "space_group": "P2_1/m", "property": "effective masses", "method": {"name": "r²SCAN+rVV10 without spin–orbit coupling or phonons, as the bare bands' conductivity masses, averaged over each edge's carriers at 300 K", "program": "The DFT code and BoltzTraP2 26.3.1", "known_error": "In our tests against HSE06 with spin–orbit coupling, r²SCAN's mean masses were 8% off for the electrons of 12 semiconductors and 13% off for the holes of nine, which were mostly too light."}, "notes": ["A carrier's mass is the harmonic mean over directions.", "The distance to the next band is the least at one k-point, among the states within 0.1 eV of the edge.", "Spin–orbit coupling on its heavy atoms can change the masses markedly.", "Coordinates of k are in the reciprocal axes of the conventional cell.", "The remaining notes are on the crystal's structure and ground state.", "The ground state's band edges weren't searched for again with spin–orbit coupling, so its gap with that may be too wide. The ground state's two gaps alone don't show whether spin–orbit coupling has inverted the bands.", "With spin–orbit coupling a gap in r²SCAN+rVV10 is usually too narrow, unless the bands are inverted, so it needn't be nearer the real one than the gap without."], "caution": "Some of these results are doubtful; see the notes after them.", "values": {"electron_mass_mₑ": 0.93, "electron_masses_by_direction_mₑ": {"along b": 0.49, "at 13° from [10−1]": 1.5, "at 14° from [101]": 2.1}, "electron_density_of_states_mass_mₑ": 1.5, "effective_density_of_conduction_states_at_300_K_per_cm3": 4.4e+19, "conduction_bottom_at": "near k = (0.22, 0, −0.15)", "distance_to_the_next_conduction_band_eV": 0.16, "hole_mass_mₑ": 0.53, "hole_masses_by_direction_mₑ": {"at 9° from [10−1]": 0.25, "along b": 1.2, "at 10° from [101]": 1.2}, "hole_density_of_states_mass_mₑ": 1.1, "effective_density_of_valence_states_at_300_K_per_cm3": 2.8e+19, "valence_top_at": "Γ", "distance_to_the_next_valence_band_eV": 0.19}, "structure": {"cell": {"a": 12.028, "b": 4.173, "c": 12.259, "beta": 109.56}, "sites": [["Y", "2e", 0.048, 0.25, 0.1997], ["Sc", "2e", 0.1571, 0.25, 0.5832], ["Sc", "2e", 0.4368, 0.25, 0.3379], ["Sc", "2e", 0.6839, 0.25, 0.001], ["Te", "2e", 0.1162, 0.25, 0.9685], ["Te", "2e", 0.3905, 0.25, 0.5605], ["Te", "2e", 0.4791, 0.25, 0.1173], ["Te", "2e", 0.7371, 0.25, 0.774], ["Te", "2e", 0.801, 0.25, 0.2501], ["Te", "2e", 0.9182, 0.25, 0.5932]], "relaxed_in": "r²SCAN+rVV10", "starting_structure": "a calculated one from the Alexandria database"}, "ground_state": {"method": "r²SCAN+rVV10", "program": "dft", "energy_above_hull_meV_per_atom": 42, "magnetic_order": "none"}, "notes_on_the_results": {"notes": ["HSE06 puts the conduction bottom at Γ, so the electrons' masses may differ from these.", "The remaining notes are on the crystal's structure and ground state.", "In r²SCAN+rVV10, a gap as narrow as this crystal's is often half the real one, or less."]}, "run_times": {"this_property": ["r²SCAN+rVV10 single point with band energies, 7 runs (20 atoms, 48 k-points): from 10 s (bands at 2 k-points) to 73 s (bands at 320 k-points) on 16 vCPUs (AMD EPYC), summing to 5.0 min.", "BoltzTraP2, band interpolation and Boltzmann transport (20 atoms, 5 bands, 614 irreducible k-points): 13 s on 4 vCPUs (AMD EPYC).", "Together these used 81 vCPU-minutes."]}}